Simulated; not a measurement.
{"formula": "PaOBr", "space_group": "P2/m", "property": "refractive index and optical absorption", "method": {"name": "r²SCAN+rVV10 by independent particles, moved to HSE06's gap, without excitons, local fields, phonons or spin–orbit coupling", "program": "dft", "known_error": "We have no test on magnets, and in our tests on 54 other crystals with direct gaps over 1.2 eV, it missed the refractive index measured below the gap by 3% on average."}, "notes": ["Spin–orbit coupling, which is left out, splits a partly filled f shell, and may change the gap and this spectrum markedly.", "The onsets share the error of HSE06's gap. We have no test on such magnets, and in our tests on four magnetic dioxides of actinides HSE06 missed the measured gap by 0.3 eV on average.", "The remaining notes are on the crystal's structure and ground state.", "Few compounds of Pa have been made, so a missing competing phase is likelier than usual.", "A partly filled 5f shell has several states in r²SCAN, and a calculation can end in one that is up to 0.1 eV per atom above the lowest, with another gap and another ranking of the magnetic orders. An order of the 5f electrons can distort a crystal far more here than it really does: in our tests it strained a cubic one by 3.5%.", "r²SCAN puts the filled 5f levels of protactinium too high and the empty ones too low, so the real gap may be much wider than r²SCAN's, as it was by 1.5 to 2 eV in our tests of three dioxides.", "r²SCAN+rVV10 can choose the wrong magnetic order, or give one to a crystal that really has none."], "caution": "Some of these results are doubtful; see the notes after them.", "structure": {"cell": {"a": 6.799, "b": 3.928, "c": 10.237, "beta": 103.32}, "sites": [["Pa", "2m", 0.1194, 0, 0.3638], ["Pa", "2n", 0.3713, 0.5, 0.636], ["O", "2m", 0.2027, 0, 0.6076], ["O", "2n", 0.3071, 0.5, 0.3995], ["Br", "2m", 0.385, 0, 0.1578], ["Br", "2n", 0.1119, 0.5, 0.8462]], "relaxed_in": "r²SCAN+rVV10", "starting_structure": "a calculated one from the Alexandria database"}, "values": {"refractive_index_at_long_wavelengths": 3.49, "electronic_permittivity": 12.2, "refractive_index_at_589_nm": 2.76, "refractive_index_at_589_nm_by_polarisation": {"nearly perpendicular to the ab plane": 1.62, "at 9° from a": 2.46, "along b": 3.94}, "birefringence_at_long_wavelengths": 0.64, "birefringence_at_589_nm": 2.319, "abbe_number": null, "onset_of_direct_absorption_at_1_per_μm_eV": 1.06, "onset_above_band_gap_eV": 0.0, "onset_of_direct_absorption_at_10_per_μm_eV": 1.09, "direct_absorption_at_589_nm_per_μm": 40, "efficiency_of_an_ideal_solar_cell_0.5_μm_thick_by_direct_absorption_percent": 31.9}, "ground_state": {"method": "r²SCAN+rVV10", "program": "dft", "energy_above_hull_meV_per_atom": 11, "magnetic_order": "antiferromagnetic"}, "notes_on_the_results": {"notes": ["Every transition is moved up by 0.75 eV, which makes the least direct gap 1.06 eV, as in HSE06. That is also its band gap.", "The transition across r²SCAN+rVV10's least direct gap is forbidden or nearly so: its Kane energy 2|p|²/m is under 0.01 eV. No transition at that point up to 3.0 eV higher has a mean Kane energy of 1 eV. But absorption is strong just above that gap, so the transition across the least direct gap doesn't describe the edge.", "Some polarisation reaches 1 per μm at 1.06 eV, and at 1.15 eV all of them do, a spread of 0.10 eV. The first polarisation lies along b and the last at 8° from c, 90° apart.", "Up to 8 eV, the mean ε₂, smoothed by 0.1 eV, has peaks of 17 at 1.4 eV, 4.2 at 6.2 eV and 4.1 at 7.6 eV.", "Light of 589 nm lies above the direct gap, so the index there is the real part of a complex one, which we haven't tested and which can change fast with the wavelength. The mean index doesn't rise from 656 nm to 486, where it is 2.58 and 1.91, so it has no Abbe number.", "Sunlight (AM1.5G) offers 45.4 mA/cm² above the band gap of 1.06 eV, of which a film 500 nm thick on a mirror, with no reflection at its front, absorbs 45.4. With only the radiative loss of a perfect absorber with that gap, a film's efficiency would be 31.9%. That is as uncertain as the absorption near the edge.", "The shift exceeds the gap that it corrects, so the strength of the absorption near the edge is uncertain. Where that absorption is strong, the index is uncertain too, even at long wavelengths. In a magnet one shift for all transitions is crude, and those within an ion's own shell, which colour many such crystals, are missing. Local fields would lower the index and the absorption most for light polarised perpendicular to its layers. In our tests on four layered semiconductors, that index less the one within the layers was 0.2 to 0.6 too high, so a large birefringence may be half the real one, and a small one many times too small or of the wrong sign. With Pa, spin–orbit coupling could lower the edge by anything from almost nothing to about 1.2 eV, and no value from this spectrum is corrected for that. If p, d or f levels of Pa form a band edge, spin–orbit coupling mixes them, which can brighten a weak or forbidden transition, though not one that parity forbids, and can shrink the spread between polarisations. r²SCAN+rVV10 misplaces the f levels of Pa, so the transitions from or to them are unreliable.", "The remaining notes are on the crystal's structure and ground state.", "The crystal's relaxation moved far from the starting structure.", "The crystal's relaxation began in space group C2/m with 6 atoms in the primitive cell, and didn't keep that symmetry.", "Learned potentials relaxed some other structures of this formula and put them higher, and DFT didn't calculate them, so one may still be lower.", "The ground state's moments on protactinium are the spins alone, without the orbital moments that spin–orbit coupling brings. The real moments on protactinium, and their order, may be quite different, or they may vanish.", "Against the structure on which the magnetic orders were first compared, the lowest one's relaxation shifts atoms by up to 0.06 Å.", "The starting and relaxed structures are both distorted forms of one more symmetric crystal, but about different axes of it. The given structure, and any values by direction, are those of one domain of that distortion. A mixture of domains, or warmth, could average the distortion out."]}, "run_times": {"this_property": ["HSE06 single point with band energies, 2 runs (24 atoms, 16 k-points, bands at 6 k-points, spin-polarised): 50 to 68 min each on 32 vCPUs (Intel Xeon).", "PBEsol+U single point, with its SCF unconverged, 2 runs (24 atoms, 6 k-points, spin-polarised): 7.0 to 13 min each on 4 vCPUs (AMD EPYC).", "PBEsol+U single point (24 atoms, 6 k-points, spin-polarised): 6.4 min on 16 vCPUs (Intel Xeon).", "PBEsol+U single point (24 atoms, 6 k-points, spin-polarised): 26 s on 4 vCPUs (AMD EPYC).", "PBEsol+U search for the lowest filling of the orbitals (24 atoms, 6 k-points, spin-polarised, light settings): 11 min on 4 vCPUs (AMD EPYC).", "r²SCAN+rVV10 single point with independent-particle optics, 2 runs (24 atoms, 90 k-points, spin-polarised): 3.5 min (1 k-point for the optics, 126 empty bands) and 2.1 h (196 empty bands, k·p interpolation between the k-points) on 16 vCPUs (AMD EPYC).", "Together these used 101 vCPU-hours."]}}